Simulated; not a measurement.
{"formula": "Y5Al2Se2", "space_group": "Cmce", "property": "electric field gradients and quadrupole couplings", "method": {"name": "r²SCAN", "program": "dft", "known_error": "These runs use the DFT code's usual PAW data, as the ground state did."}, "notes": ["The gradients are for atoms at rest. Vzz is the tensor's principal value of largest size. A coupling is the size of eQVzz/h, for the isotope's tabulated quadrupole moment Q (Stone, IAEA, INDC(NDS)-0833, 2021). A site's number counts its element's sites in the structure's order.", "The gradients are those of the magnetic state, whose order, uneven filling of the orbitals or slight distortion can give a site a gradient or an asymmetry that the structure's symmetry forbids. Where it makes a site's atoms differ, the largest is given. An NQR line leaves out the hyperfine field of that order, which would split it."], "caution": "Some of these results are doubtful; see the notes after them.", "structure": {"cell": {"a": 14.926, "b": 7.78, "c": 7.779}, "sites": [["Y", "4a", 0, 0, 0], ["Y", "16g", 0.138, 0.17, 0.3346], ["Al", "8f", 0, 0.1224, 0.6213], ["Se", "8d", 0.2008, 0, 0]], "relaxed_in": "r²SCAN", "starting_structure": "a calculated one from the Alexandria database"}, "values": {"sites": {"Y1": {"Vzz_1e21_V_per_m2": 10.6, "asymmetry": 0.12}, "Y2": {"Vzz_1e21_V_per_m2": 1.47, "asymmetry": 0.31}, "Al": {"Vzz_1e21_V_per_m2": 1.18, "asymmetry": 0.03, "Vzz_axis": "towards a neighbouring Al", "isotope": "27Al", "quadrupole_coupling_size_MHz": 4.17, "highest_NQR_line_MHz": 1.25}, "Se": {"Vzz_1e21_V_per_m2": 2.38, "asymmetry": 0.21}}}, "ground_state": {"method": "r²SCAN", "program": "dft", "energy_above_hull_meV_per_atom": 68, "magnetic_order": "ferromagnetic"}, "notes_on_the_results": {"notes": ["Among the atoms of Al, Vzz lies along 2 different directions.", "By Löwdin's projections in the DFT code, Al's p orbital along the axis of Vzz holds 0.79 electrons, and the two across it 0.95 each on average. These counts move charge from anions to cations, so they compare only between sites with like neighbours, and to about 0.03 electron. In our tests an imbalance of under 0.2 electron followed the gradient poorly.", "At Y1, Y2 and Se, a coarser mesh of k-points may change the gradient by up to a quarter, or by 0.04 × 10²¹ V/m² where it is small.", "The remaining notes are on the crystal's structure and ground state.", "DFT often gives a metal weak moments that the real one lacks, so this one's may not be real."]}, "run_times": {"this_property": ["r²SCAN single point with electric field gradients (18 atoms, 448 k-points, spin-polarised): 5.9 min on 16 vCPUs (Intel Xeon).", "r²SCAN single point with electric field gradients on a coarser k-mesh as a check (18 atoms, 200 k-points, spin-polarised): 83 s on 16 vCPUs (Intel Xeon).", "r²SCAN single point (18 atoms, 200 k-points, spin-polarised): 9.1 min on 16 vCPUs (AMD EPYC).", "Together these used 4.4 vCPU-hours."]}}